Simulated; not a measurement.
{"title": "Selective deposition: binding and first reactions of RuCp₂ [bis(cyclopentadienyl)ruthenium] on hydroxylated monoclinic ZrO₂(-111), with 4.5 bridging OH per nm²", "notation": "A star marks what is bound to the surface. Cp is cyclopentadienyl.", "series": [{"series": "Selective deposition: RuCp₂ [bis(cyclopentadienyl)ruthenium] on each surface", "what_changes": "the surface"}, {"series": "Selective deposition: each precursor on hydroxylated monoclinic ZrO₂(-111), with 4.5 bridging OH per nm²", "what_changes": "the precursor"}], "method": {"slab": "The slab was cut from the bulk crystal, with 3 trilayers, of which the lowest is held. Water was split on it, at places that were sought with the learned potential PET-MAD and ranked in r²SCAN+rVV10. Its back has the same ending, which is held too. For this record DFT relaxed all but the 45 held atoms of the slab's 126 (Zr₃₆H₁₂O₇₈), in a periodic cell of 11.97 by 12.18 Å at 114° (1.33 nm²) that is 30 Å high.", "dft": "Plane-wave PAW DFT, with a cutoff of 540 eV (around which the plane waves fade out), the Γ point alone, Gaussian smearing of 0.01 eV and a dipole correction. Each gas is one molecule in a box, at the same cutoff. Structures were converged on r²SCAN+rVV10's own forces, to 0.03 eV/Å unless a doubt says otherwise, by our optimiser, in which a learned potential only chooses the next point. Each energy is then a single point with a search for lower electronic states, magnetic ones included. The values in HSE06-D3(BJ), optB88-vdW, rev-vdW-DF2 and ωB97M-V are such single points on r²SCAN+rVV10's structures, and not those methods' own minima or saddles.", "search_for_poses": "Poses of the whole molecule were proposed by the learned potential PET-MAD-S 1.6.0 and another learned potential, from 240 starts and by brief heating. DFT relaxed 6 of the lowest. The bound state is the lowest that stayed whole, of those and of the reactions' own starts, and a lower one may exist.", "search_for_reactions": "The sorts of reaction were chosen by rule, from the molecule's groups and the face's sites. Each was searched with the potential PET-MAD (PET-MAD-S 1.6, learned from r²SCAN without spin), with D3(BJ) added, from many docked starts at a few sites of each kind and from the lowest poses, by climbing from half-made bonds and by driving them. A second search with a learned potential proposed further paths. DFT followed the likeliest paths of the likeliest sorts, going by their tops and by how firmly their products are held. A product is its own path's, and a lower one may lie at another site. A saddle has a negative curvature in DFT, and was followed down on both sides. No barrier was searched for between the gas, the bound state and a path's own start. A lower path, or another reaction altogether, may exist.", "warnings": "The optimiser's points go through the program's interface for dynamics, which can warn of a trajectory's energy whenever the search jumps to an unrelated structure. A real change of electronic state at a given structure shows against its single point, and is then listed as a doubt.", "states": "All of these are r²SCAN+rVV10's, unless a key names another method. An atom's number is its place in the cell, and a bonded neighbour is any atom within about 1.3 times the sum of the covalent radii, which at a saddle can be a mere contact. Energies count from the surface before the step, with any arriving gas far away. An imaginary wavenumber is from DFT's curvature along a direction that the optimiser's model gave, so its size is a lower limit. A slab's gap and edges are those of the whole thin slab at its k-points, surface states and underside included, so they aren't the material's own. Where a molecule has no bound empty level, its LUMO is a state of its box. The dipole is the whole cell's, and is positive where its positive end is on top. Lists of vibrations hold the other atoms still, and so can give a smaller imaginary one. Positions are those of the molecule and the atoms that hold it, with the vacuum along +z."}, "known_errors": ["This method's transition states missed our check against measurements: r²SCAN+rVV10 put 18 of 19, mostly of small molecules on silicon and metals, lower against the gas than experiments do, and was off by 0.38 eV on average (76% of their mean size, or 3.7 decades in a rate at 250 °C), and rev-vdW-DF2 by 0.30 eV (59%). A second check judged r²SCAN+rVV10's mean errors by pass marks that we fixed beforehand. Its measurements are mostly of small molecules, and its desorptions mostly of weakly bound ones, near 200 K. The 55 free-energy barriers to desorption from metals were 22% off, mostly too high, which passes, but is no better than guessing one value for all (rev-vdW-DF2 was 30% off, mostly too low, and misses). Without Au and Ag r²SCAN+rVV10's error is 32%, which would miss. The 31 on bare oxides and graphite were 18% off, which passes (rev-vdW-DF2 was 29% off, and misses). The 20 prefactors of desorption were 1.5 decades off, mostly too high, which only just passes, but is no better than guessing one value for all. The 16 free-energy barriers to a first reaction on metals were 26% off, mostly too low, which misses (rev-vdW-DF2 was 26% off, mostly too low, and misses). The 14 free-energy barriers to a layer's decomposition on metals were 51% off, mostly too high, which misses, and is no better than guessing one value for all (rev-vdW-DF2 was 50% off, and misses). The worst was four times too high, in a perfect layer that left its fragments no free site, and 3 more layers gave no value. The 10 chances that a precursor reacts at a collision were 4.2 decades off, too high in 8, which misses, and is no better than guessing one value for all (rev-vdW-DF2 was 4.0 decades off, too high in 8, and misses). About half of those references are our estimates from the dose that saturates a face, whereas the calculation is for its best site. The 12 chances that H₂ or CH₄ reacts at a collision with a metal were 1.6 decades off, too high in 12, which passes (rev-vdW-DF2 was 1.0 decades off, too high in 10, and passes). The 43 full layers' densities were 27% off, which misses. On metals the outcome was right for 42 of 43 molecules that react on heating, and 18 of 27 that leave whole, which misses. Another 5 of its slowest cases hadn't ended. No rate was checked for a precursor of Mo, Ru or Hf, on a native oxide, or for any precursor on a layer.", "In r²SCAN+rVV10, 39 bound states moved by 0.02 eV on average (1% of the binding), and by 0.2 eV at most. The tops of 34 fastest reactions moved by 0.11 eV (11% of the barrier): four were lower by 0.1 to 0.5 eV, and three were higher, the worst by 0.8 and 1.2 eV. Once a slower reaction's top fell by 0.5 eV, which made it the fastest. Both searches share their potentials and their rules for sites, so they can miss the same path.", "Outside the rates, energies are electronic ones, extrapolated to no smearing, with no zero-point, thermal or entropy terms and no spin–orbit coupling. They hold for this slab and coverage, and the slab's size wasn't varied for this case.", "The face is one ideal slab, without steps, defects or impurities other than any that its description names, and it carries one such molecule in each cell.", "These are calculated steps on ideal slabs, and no forecast of whether or where a film grows, even where the methods agree. A rule that we built on such steps called 22 of 50 published cases of selective deposition rightly (44%), where always saying “no selectivity” gets 25."], "binding": {"value": {"quantity": "adsorption energy, which is negative where it binds. With its sign turned it's the barrier to desorption, if none lies in the way of adsorption", "eV": {"r²SCAN+rVV10": -0.89, "HSE06-D3(BJ)": -1.07, "optB88-vdW": -0.91, "rev-vdW-DF2": -0.71, "ωB97M-V": -0.95}, "agreement": "The slab's 5 methods with dispersion agree on the sign, and span 0.36 eV, or 40% of r²SCAN+rVV10's value."}, "relaxed_poses_above_the_lowest_in_r²SCAN+rVV10_eV": "0.00, 0.04, 0.04, 0.07, 0.07, 0.14. These are the relaxations' own energies, before any search for a lower magnetic state.", "shortest_distances_Å": {"its H to the face's Zr": 2.57}, "states": {"the surface alone": {"bonded_neighbours_Å": {"Zr102": "O81 1.98, O108 2.05, O96 2.09, O114 2.10, O111 2.22, O88 2.32", "H121": "O115 0.96"}, "bader_charges_e": {"Zr102": 2.64, "H121": 0.57}, "gap_eV": {"r²SCAN+rVV10": 4.43, "HSE06-D3(BJ)": 5.56}, "band_edges_from_the_vacuum_eV": {"r²SCAN+rVV10": {"highest_filled": -6.52, "lowest_empty": -2.09}, "HSE06-D3(BJ)": {"highest_filled": -7.22, "lowest_empty": -1.67}}, "dipole_e_Å": 0.0}, "the free molecule": {"bonded_neighbours_Å": {"Ru127": "10 C at 2.18 to 2.18", "H144": "C139 1.08"}, "bader_charges_e": {"Ru127": 0.66, "H144": 0.04}, "homo_lumo_gap_eV": {"r²SCAN+rVV10": 4.29, "HSE06-D3(BJ)": 5.16}}, "the bound molecule": {"bonded_neighbours_Å": {"Zr102": "O81 1.98, O108 2.05, O96 2.09, O114 2.10, O111 2.22, O88 2.31", "H121": "O115 0.97", "Ru127": "10 C at 2.17 to 2.20", "H144": "C139 1.08"}, "bader_charges_e": {"Zr102": 2.63, "H121": 0.58, "Ru127": 0.63, "H144": 0.03, "sum over the atoms from the gas": 0.03}, "gap_eV": {"r²SCAN+rVV10": 3.33, "HSE06-D3(BJ)": 4.49}, "dipole_e_Å": 0.34}}, "vibrations": {"method": "r²SCAN+rVV10, harmonic, with imaginary wavenumbers written as negative", "moving_atoms": "C10H10Ru", "zero_point_energy_less_the_reactants_eV": 0.04, "wavenumbers_per_cm": [3234, 3234, 3224, 3223, 3217, 3214, 3211, 3195, 3187, 3186, 1439, 1435, 1433, 1432, 1385, 1384, 1366, 1364, 1277, 1274, 1124, 1120, 1080, 1074, 1069, 1062, 1030, 1018, 1013, 1005, 951, 941, 919, 900, 887, 866, 856, 852, 845, 839, 827, 825, 819, 817, 616, 610, 602, 599, 454, 449, 401, 390, 384, 333, 176, 157, 92, 73, 59, 55, 42, 24, 17]}, "positions_Å": "O81 -1.11 6.58 12.44; O88 -3.21 7.45 13.69; O96 0.94 7.58 14.24; Zr102 -1.06 6.96 14.38; O108 -1.47 8.92 14.79; O111 0.20 5.19 14.86; O114 -2.33 5.46 15.11; O115 1.06 10.02 15.72; H121 1.04 9.58 16.59; Ru127 1.07 8.63 18.99; C128 2.90 9.65 18.32; C129 3.21 8.80 19.42; C130 2.46 9.24 20.55; C131 1.68 10.38 20.15; C132 1.95 10.63 18.77; H133 3.32 9.59 17.33; H134 3.88 7.96 19.40; H135 2.47 8.80 21.53; H136 1.01 10.94 20.78; H137 1.54 11.42 18.17; C138 0.50 6.58 18.52; C139 0.03 7.45 17.48; C140 -0.90 8.38 18.05; C141 -1.00 8.08 19.44; C142 -0.14 6.98 19.73; H143 1.22 5.78 18.40; H144 0.38 7.43 16.46; H145 -1.44 9.14 17.51; H146 -1.61 8.60 20.15; H147 0.01 6.52 20.70"}, "reactions": [{"sort": "exchange of its C₅H₅ with the face's O–H", "equation": "O–H* + RuCp₂ → O–Ru(C₅H₅)* + CpH", "reacting_bonds": {"where_the_path's_search_began": "at an OH bonded to two Zr, with that group's own hydrogen", "bonds_to_form": ["H121–C139", "Ru127–O115"], "bonds_to_break": ["O115–H121"], "bonds_free_to_break_or_stay": ["Ru127–C138", "Ru127–C139", "Ru127–C140", "Ru127–C141", "Ru127–C142"]}, "outcome": "One saddle was found on the path. The product has a lower form, which a learned potential found and DFT relaxed, and the way to it wasn't calculated.", "doubts": ["Its rate, and any one energy for its whole equation, let the by-product leave as the product takes its settled form, which has more bonds to the face. No barrier to that was searched for, so the rate is an upper limit."], "values": [{"quantity": "barrier, from the bound molecule to the highest saddle", "eV": {"r²SCAN+rVV10": 2.03, "HSE06-D3(BJ)": 2.28, "optB88-vdW": 1.84, "rev-vdW-DF2": 1.9, "ωB97M-V": 2.37}, "agreement": "The slab's 5 methods with dispersion span 0.53 eV, or 26% of r²SCAN+rVV10's value."}, {"quantity": "energy of the highest saddle, from the reactants apart", "eV": {"r²SCAN+rVV10": 1.15, "HSE06-D3(BJ)": 1.21, "optB88-vdW": 0.93, "rev-vdW-DF2": 1.19, "ωB97M-V": 1.42}, "agreement": "The slab's 5 methods with dispersion agree on the sign, and span 0.49 eV, or 43% of r²SCAN+rVV10's value."}, {"quantity": "reaction energy with all the products on the surface, from the reactants apart", "eV": {"r²SCAN+rVV10": 0.4, "HSE06-D3(BJ)": 0.5, "optB88-vdW": 0.24, "rev-vdW-DF2": 0.54, "ωB97M-V": 0.64}, "agreement": "The slab's 5 methods with dispersion agree on the sign, and span 0.40 eV, or 100% of r²SCAN+rVV10's value."}, {"quantity": "reaction energy with the by-product in the gas, from the reactants apart", "eV": {"r²SCAN+rVV10": 2.09, "HSE06-D3(BJ)": 2.08, "optB88-vdW": 1.77, "rev-vdW-DF2": 2.01, "ωB97M-V": 2.23}, "agreement": "The slab's 5 methods with dispersion agree on the sign, and span 0.46 eV, or 22% of r²SCAN+rVV10's value."}, {"quantity": "the same, with the product in its settled form", "eV": {"r²SCAN+rVV10": 0.84, "HSE06-D3(BJ)": 0.77, "optB88-vdW": 0.72, "rev-vdW-DF2": 0.92, "ωB97M-V": 0.94}, "agreement": "The slab's 5 methods with dispersion agree on the sign, and span 0.22 eV, or 26% of r²SCAN+rVV10's value."}, {"quantity": "desorption energy of the by-product, which includes the surface's relaxation afterwards, with no barrier searched for", "eV": {"r²SCAN+rVV10": 1.68, "HSE06-D3(BJ)": 1.58, "optB88-vdW": 1.53, "rev-vdW-DF2": 1.48, "ωB97M-V": 1.59}, "agreement": "The slab's 5 methods with dispersion agree on the sign, and span 0.20 eV, or 12% of r²SCAN+rVV10's value."}], "states": [{"state": "the path's start", "is": "a minimum", "energy_eV": -0.89, "lengths_Å": {"H121–C139": 2.54, "Ru127–O115": 3.58, "O115–H121": 0.97, "Ru127–C138": 2.19, "Ru127–C139": 2.2, "Ru127–C140": 2.18, "Ru127–C141": 2.17, "Ru127–C142": 2.18}, "bonded_neighbours_Å": {"O115": "H121 0.97, Zr92 2.19, Zr105 2.19", "H121": "O115 0.97", "Ru127": "10 C at 2.17 to 2.20", "C138": "H143 1.08, C142 1.43, C139 1.43, Ru127 2.19", "C139": "H144 1.08, C140 1.43, C138 1.43, Ru127 2.20", "C140": "H145 1.08, C139 1.43, C141 1.43, Ru127 2.18", "C141": "H146 1.08, C140 1.43, C142 1.43, Ru127 2.17", "C142": "H147 1.08, C138 1.43, C141 1.43, Ru127 2.18"}, "bader_charges_e": {"O115": -1.31, "H121": 0.58, "Ru127": 0.63, "C138": -0.11, "C139": -0.14, "C140": -0.11, "C141": -0.11, "C142": -0.11, "sum over the atoms from the gas": 0.03}, "gap_eV": {"r²SCAN+rVV10": 3.35, "HSE06-D3(BJ)": 4.51}, "dipole_e_Å": 0.35}, {"state": "the saddle", "is": "a saddle", "energy_eV": 1.15, "lengths_Å": {"H121–C139": 1.15, "Ru127–O115": 2.88, "O115–H121": 1.73, "Ru127–C138": 2.21, "Ru127–C139": 2.38, "Ru127–C140": 2.22, "Ru127–C141": 2.19, "Ru127–C142": 2.19}, "angles_deg": {"O115–H121–C139": 166, "Ru127–C139–H121": 74, "H121–O115–Ru127": 54, "C138–Ru127–O115": 86, "C139–Ru127–O115": 65, "C140–Ru127–O115": 88, "C141–Ru127–O115": 124, "C142–Ru127–O115": 123}, "imaginary_wavenumber_per_cm": 237, "bonded_neighbours_Å": {"O115": "Zr92 2.05, Zr105 2.07", "H121": "C139 1.15", "Ru127": "10 C at 2.13 to 2.38", "C138": "H143 1.08, C142 1.40, C139 1.49, Ru127 2.21", "C139": "H144 1.11, H121 1.15, C138 1.49, C140 1.49, Ru127 2.38", "C140": "H145 1.08, C141 1.40, C139 1.49, Ru127 2.22", "C141": "H146 1.08, C140 1.40, C142 1.44, Ru127 2.19", "C142": "H147 1.08, C138 1.40, C141 1.44, Ru127 2.19"}, "bader_charges_e": {"O115": -1.26, "H121": 0.22, "Ru127": 0.77, "C138": -0.11, "C139": -0.14, "C140": -0.11, "C141": -0.09, "C142": -0.09}, "gap_eV": {"r²SCAN+rVV10": 2.34, "HSE06-D3(BJ)": 3.4}, "dipole_e_Å": 1.12}, {"state": "the path's end", "is": "a minimum", "energy_eV": 0.4, "lengths_Å": {"H121–C139": 1.09, "Ru127–O115": 2.16, "O115–H121": 2.19, "Ru127–C138": 2.27, "Ru127–C139": 2.74, "Ru127–C140": 2.24, "Ru127–C141": 2.15, "Ru127–C142": 2.16}, "bonded_neighbours_Å": {"O115": "Zr92 2.11, Zr105 2.14, Ru127 2.16", "H121": "C139 1.09", "Ru127": "9 C at 2.15 to 2.27, O115 2.16", "C138": "H143 1.08, C142 1.41, C139 1.51, Ru127 2.27", "C139": "H121 1.09, H144 1.10, C140 1.51, C138 1.51", "C140": "H145 1.08, C141 1.41, C139 1.51, Ru127 2.24", "C141": "H146 1.08, C140 1.41, C142 1.44, Ru127 2.15", "C142": "H147 1.08, C138 1.41, C141 1.44, Ru127 2.16"}, "bader_charges_e": {"O115": -1.24, "H121": 0.01, "Ru127": 0.87, "C138": -0.1, "C139": 0.06, "C140": -0.11, "C141": -0.1, "C142": -0.1}, "gap_eV": {"r²SCAN+rVV10": 2.84, "HSE06-D3(BJ)": 4.0}, "dipole_e_Å": 0.89}, {"state": "the surface after the step", "is": "a minimum", "lengths_Å": {"Ru127–O115": 1.88}, "bonded_neighbours_Å": {"O115": "Ru127 1.88, Zr92 2.18, Zr105 2.19", "Ru127": "O115 1.88, C128 2.09, C132 2.10, C129 2.12, C131 2.14, C130 2.17"}, "bader_charges_e": {"O115": -1.24, "Ru127": 0.73}, "gap_eV": {"r²SCAN+rVV10": 2.06, "HSE06-D3(BJ)": 3.25}, "band_edges_from_the_vacuum_eV": {"r²SCAN+rVV10": {"highest_filled": -4.69, "lowest_empty": -2.62}, "HSE06-D3(BJ)": {"highest_filled": -5.32, "lowest_empty": -2.06}}, "dipole_e_Å": 0.36}, {"state": "the leaving gas", "is": "a molecule of C₅H₆", "lengths_Å": {"H121–C139": 1.1}, "bonded_neighbours_Å": {"H121": "C139 1.10", "C138": "H143 1.08, C142 1.35, C139 1.50", "C139": "H144 1.10, H121 1.10, C140 1.50, C138 1.50", "C140": "H145 1.08, C141 1.35, C139 1.50", "C141": "H146 1.08, C140 1.35, C142 1.46", "C142": "H147 1.08, C138 1.35, C141 1.46"}, "bader_charges_e": {"H121": 0.03, "C138": -0.05, "C139": 0.02, "C140": -0.05, "C141": -0.04, "C142": -0.04}, "homo_lumo_gap_eV": {"r²SCAN+rVV10": 4.15, "HSE06-D3(BJ)": 5.0}}, {"state": "the settled product", "bonded_neighbours_Å": {"O115": "Ru127 2.07, Zr92 2.08, Zr105 2.08", "Ru127": "O115 2.07, O108 2.20, O96 2.24, C129 2.12, C128 2.13, C130 2.14, C131 2.14, C132 2.17"}, "bader_charges_e": {"O115": -1.23, "Ru127": 0.82}, "gap_eV": {"r²SCAN+rVV10": 2.86, "HSE06-D3(BJ)": 3.95}, "dipole_e_Å": 0.11}], "vibrations_at_its_top": {"method": "r²SCAN+rVV10, harmonic, with imaginary wavenumbers written as negative", "moving_atoms": "C10H12O2Ru", "zero_point_energy_less_the_reactants_eV": -0.03, "wavenumbers_per_cm": [3765, 3229, 3226, 3220, 3218, 3209, 3207, 3204, 3203, 3148, 2861, 2225, 1467, 1451, 1430, 1428, 1407, 1381, 1374, 1367, 1290, 1282, 1276, 1130, 1102, 1096, 1086, 1075, 1066, 1061, 1033, 1005, 977, 962, 957, 936, 933, 919, 901, 893, 873, 859, 842, 839, 823, 805, 802, 787, 776, 717, 611, 601, 570, 482, 461, 445, 426, 415, 398, 361, 354, 340, 305, 294, 217, 193, 153, 103, 90, 78, 66, 52, 28, 22, -253]}, "positions_Å": {"the saddle": "Zr92 2.14 9.26 14.10; Zr105 -0.60 10.93 14.81; O115 1.05 10.01 15.66; H121 2.11 10.93 16.66; Ru127 1.34 9.71 18.51; C128 -0.69 8.94 18.13; C129 -0.43 9.02 19.53; C130 0.68 8.17 19.83; C131 1.09 7.52 18.61; C132 0.26 8.01 17.58; H133 -1.46 9.46 17.57; H134 -0.97 9.63 20.24; H135 1.12 8.01 20.80; H136 1.90 6.82 18.48; H137 0.40 7.82 16.53; C138 1.69 11.89 18.55; C139 2.68 11.42 17.54; C140 3.44 10.39 18.30; C141 3.07 10.42 19.65; C142 1.99 11.35 19.81; H143 0.92 12.63 18.35; H144 3.27 12.22 17.05; H145 4.21 9.76 17.86; H146 3.51 9.82 20.44; H147 1.48 11.56 20.74", "the surface after the step": "Zr92 2.19 9.21 14.03; Zr105 -0.66 10.96 14.79; O115 1.08 10.02 15.73; Ru127 0.77 9.23 17.41; C128 -1.02 8.46 18.14; C129 -0.45 9.33 19.14; C130 0.81 8.80 19.53; C131 1.04 7.62 18.78; C132 -0.10 7.39 17.93; H133 -1.95 8.65 17.61; H134 -0.89 10.26 19.48; H135 1.50 9.25 20.22; H136 1.93 7.01 18.80; H137 -0.20 6.56 17.24"}}, {"sort": "scission of its Ru–C₅H₅ bond", "equation": "RuCp₂ → Ru(C₅H₅)* + C₅H₅*", "outcome": "All the structures that it had calculated, on any proposed path, were then linked to their near neighbours. The top that is given is the highest structure on the lowest such chain from the whole molecule to a product of this sort, perhaps at another site. That product is the one given on the surface. Any doubts or notes on a saddle or a path are the first search's.", "doubts": ["Its top is the highest structure on the lowest way through all that DFT's search calculated, and may be no true saddle.", "Some of these results are doubtful; see the notes after them."], "values": [{"quantity": "barrier, from the bound molecule to the approximate top", "eV": {"r²SCAN+rVV10": 1.9, "HSE06-D3(BJ)": 1.89, "optB88-vdW": 1.8, "rev-vdW-DF2": 1.92, "ωB97M-V": 2.09}, "agreement": "The slab's 5 methods with dispersion span 0.29 eV, or 15% of r²SCAN+rVV10's value."}, {"quantity": "energy of the approximate top, from the reactants apart", "eV": {"r²SCAN+rVV10": 1.01, "HSE06-D3(BJ)": 0.82, "optB88-vdW": 0.89, "rev-vdW-DF2": 1.21, "ωB97M-V": 1.14}, "agreement": "The slab's 5 methods with dispersion agree on the sign, and span 0.39 eV, or 39% of r²SCAN+rVV10's value."}, {"quantity": "reaction energy with all the products on the surface, from the reactants apart", "eV": {"r²SCAN+rVV10": 0.38, "HSE06-D3(BJ)": 0.1, "optB88-vdW": 0.37, "rev-vdW-DF2": 0.69, "ωB97M-V": 0.44}, "agreement": "The slab's 5 methods with dispersion agree on the sign, and span 0.59 eV, or 155% of r²SCAN+rVV10's value."}], "states": [{"state": "the approximate top", "lengths_Å": {"Ru127–O118": 2.14, "C129–Zr98": 3.72, "Ru127–C128": 3.21, "Ru127–C129": 3.62, "Ru127–C130": 3.2, "Ru127–C131": 2.35, "Ru127–C132": 2.35}, "bonded_neighbours_Å": {"Zr98": "O109 2.06, O88 2.10, O108 2.11, O94 2.13, O76 2.14, O85 2.16", "O118": "H126 0.97, Zr105 2.09, Ru127 2.14", "Ru127": "C140 2.08, C141 2.11, C139 2.14, C142 2.14, C138 2.19, C131 2.35, C132 2.35, O118 2.14", "C128": "H133 1.08, C129 1.40, C132 1.42", "C129": "H134 1.08, C128 1.40, C130 1.40", "C130": "H135 1.08, C129 1.40, C131 1.42", "C131": "H136 1.08, C130 1.42, C132 1.44, Ru127 2.35", "C132": "H137 1.08, C128 1.42, C131 1.44, Ru127 2.35"}, "bader_charges_e": {"Zr98": 2.64, "O118": -1.25, "Ru127": 0.83, "C128": -0.09, "C129": -0.09, "C130": -0.1, "C131": -0.17, "C132": -0.13}, "gap_eV": {"r²SCAN+rVV10": 1.82, "HSE06-D3(BJ)": 2.69}, "dipole_e_Å": -0.2}, {"state": "the products together on the surface", "bonded_neighbours_Å": {"Zr98": "O109 2.04, O94 2.11, O88 2.13, O108 2.16, O85 2.20, O76 2.22, C129 2.82", "O118": "H126 0.97, Ru127 2.10, Zr105 2.14", "Ru127": "O118 2.10, O112 2.19, O110 2.24, C141 2.13, C140 2.13, C142 2.13, C139 2.14, C138 2.15", "C128": "H133 1.08, C132 1.40, C129 1.41", "C129": "H134 1.09, C128 1.41, C130 1.43, Zr98 2.82", "C130": "H135 1.08, C131 1.40, C129 1.43, Zr100 2.79", "C131": "H136 1.08, C130 1.40, C132 1.41", "C132": "H137 1.08, C128 1.40, C131 1.41"}, "bader_charges_e": {"Zr98": 2.63, "O118": -1.22, "Ru127": 0.82, "C128": -0.11, "C129": -0.19, "C130": -0.19, "C131": -0.09, "C132": -0.08}, "gap_eV": {"r²SCAN+rVV10": 2.86, "HSE06-D3(BJ)": 3.64}, "dipole_e_Å": -0.11}], "notes_on_the_results": {"doubts": ["A stretch of that way, between two like minima, has no located saddle, and a higher one may lie there.", "Its top has no imaginary vibration among the atoms that were moved, so it's very flat, or needs more of the face to move.", "At saddle 1 none of the step's own bonds is clearly forming or breaking: each is either well beyond a bond's length or little changed by the unstable mode, in which Ru127 moves most. So it's either a very loose saddle or that of another motion on the way, such as a group's turning. Values that rest on it are this path's, and a better path may lie lower."]}}], "rates": {"about": "Rates are by transition-state theory, from each named method's energies on r²SCAN+rVV10's structures, with a value for each temperature. The spread is the range of the methods' logarithms. rev-vdW-DF2 and optB88-vdW are close kin, so their agreement shows little. Gases are ideal, with their translation, rigid rotation, symmetry number and spin. Calculated vibrations are r²SCAN+rVV10's harmonic ones, of the whole molecule and of the surface's light atoms that it engages. A small imaginary one counts as real, and any under 50 cm⁻¹ is raised to that. Estimated vibrations come from a rule of ours, which turns a gas's rigid motions into soft vibrations and is fitted to calculated ones, so their prefactors are only typical ones. On 919 calculated states, most of them outside that fit, it misses the free energy's thermal part by 12% on average (about 13-fold in a rate at 280 °C), and by far more with bulky ligands, so it's shifted to match a like calculated state where there is one. Every site is taken to cover 0.2 nm², to match the calculated one, to ignore its neighbours and to trap each molecule that strikes it while it's empty. Desorption follows from that by detailed balance. “At once” marks a constant over kT/h, about 10¹³ s⁻¹, where this theory fails and no spread is given. A reaction's rate is how fast an unreacted site is converted for good, if that were its only reaction. A product can fall back until its by-product leaves, or until a further step uses it up, which is assumed to take a second. Only the time that a site spends unreacted is counted, so a rate can exceed that step's. The rate includes the wait for a molecule, so it can't exceed the collisions, and methods that all reach that limit may still differ on the barrier. Tunnelling, other conformers and a weakly bound molecule's free gliding are left out, so the spread isn't the whole error. These are single steps on an ideal face, and not rates of growth.", "celsius": [150, 250, 350, 450], "gas_pressure_Pa": 10, "log10_collisions_with_a_site_per_second": [4.2, 4.2, 4.1, 4.1], "the_whole_molecule": {"vibrations": "calculated", "entropy_of_adsorption_J_per_mol_K_at_250_C_and_1_bar": -166, "desorption": {"log10_prefactor_per_second_at_250_C": 16.6, "arrhenius_activation_energy_eV_at_250_C": {"r²SCAN+rVV10": 0.77, "rev-vdW-DF2": 0.59, "optB88-vdW": 0.78, "HSE06-D3(BJ)": 0.95, "ωB97M-V": 0.83}, "log10_rate_constant_per_second": {"r²SCAN+rVV10": [7.5, 9.3, 10.4, 11.3], "rev-vdW-DF2": [9.6, 10.9, 11.8, 12.5], "optB88-vdW": [7.3, 9.1, 10.3, 11.1], "HSE06-D3(BJ)": [5.3, 7.5, 9.0, 10.0], "ωB97M-V": [6.7, 8.6, 9.9, 10.8], "spread": [4.3, 3.4, 2.8, 2.5]}}, "log10_share_of_sites_taken_if_it_did_not_react": {"r²SCAN+rVV10": [-3.3, -5.1, -6.3, -7.2], "rev-vdW-DF2": [-5.3, -6.8, -7.7, -8.4], "optB88-vdW": [-3.1, -4.9, -6.1, -7.0], "HSE06-D3(BJ)": [-1.1, -3.3, -4.8, -5.9], "ωB97M-V": [-2.5, -4.4, -5.8, -6.7], "spread": [4.2, 3.5, 2.9, 2.5]}}, "reactions": [{"equation": "O–H* + RuCp₂ → O–Ru(C₅H₅)* + CpH", "vibrations": "calculated", "over_its_transition_state_from_the_bound_molecule": {"log10_prefactor_per_second_at_250_C": 12.3, "arrhenius_activation_energy_eV_at_250_C": {"r²SCAN+rVV10": 1.95, "rev-vdW-DF2": 1.82, "optB88-vdW": 1.76, "HSE06-D3(BJ)": 2.19, "ωB97M-V": 2.29}, "log10_rate_constant_per_second": {"r²SCAN+rVV10": [-11.0, -6.5, -3.5, -1.3], "rev-vdW-DF2": [-9.4, -5.3, -2.4, -0.4], "optB88-vdW": [-8.7, -4.7, -1.9, 0.0], "HSE06-D3(BJ)": [-13.9, -8.9, -5.5, -3.0], "ωB97M-V": [-15.0, -9.8, -6.2, -3.7], "spread": [6.3, 5.1, 4.3, 3.7]}}, "log10_reverse_rate_constant_per_second": {"r²SCAN+rVV10": [5.3, 6.8, 7.9, 8.6], "rev-vdW-DF2": [6.4, 7.8, 8.6, 9.3], "optB88-vdW": [5.9, 7.3, 8.3, 9.0], "HSE06-D3(BJ)": [5.7, 7.2, 8.2, 8.9], "ωB97M-V": [4.9, 6.5, 7.6, 8.4], "spread": [1.5, 1.3, 1.0, 0.9]}, "log10_chance_that_a_colliding_molecule_reacts_before_it_leaves": {"r²SCAN+rVV10": [-18.5, -15.8, -14.0, -12.6], "rev-vdW-DF2": [-19.0, -16.2, -14.3, -12.9], "optB88-vdW": [-16.0, -13.8, -12.2, -11.1], "HSE06-D3(BJ)": [-19.2, -16.4, -14.4, -13.0], "ωB97M-V": [-21.7, -18.4, -16.1, -14.5], "spread": [5.7, 4.6, 3.9, 3.4]}, "log10_rate_per_site_per_second_if_it_were_the_only_reaction": {"r²SCAN+rVV10": [-14.3, -11.6, -9.8, -8.5], "rev-vdW-DF2": [-14.7, -12.0, -10.1, -8.8], "optB88-vdW": [-11.7, -9.6, -8.1, -7.0], "HSE06-D3(BJ)": [-15.0, -12.2, -10.3, -8.9], "ωB97M-V": [-17.5, -14.2, -12.0, -10.4], "spread": [5.8, 4.6, 3.9, 3.4]}}, {"equation": "RuCp₂ → Ru(C₅H₅)* + C₅H₅*", "note": "An approximate top stands in for its transition state, so its rate is rough. By r²SCAN+rVV10 at 150 °C its product mostly falls back, so its rate rests on the assumed further step, and would be higher if that is quicker.", "vibrations": "calculated and estimated", "over_its_transition_state_from_the_bound_molecule": {"log10_prefactor_per_second_at_250_C": 13.1, "log10_rate_constant_per_second": {"r²SCAN+rVV10": [-8.8, -4.6, -1.8, 0.3], "rev-vdW-DF2": [-9.1, -4.9, -2.0, 0.1], "optB88-vdW": [-7.6, -3.7, -1.0, 1.0], "HSE06-D3(BJ)": [-8.7, -4.6, -1.7, 0.4], "ωB97M-V": [-11.2, -6.5, -3.4, -1.1], "spread": [3.6, 2.8, 2.4, 2.1]}}, "log10_rate_per_site_per_second_if_it_were_the_only_reaction": {"r²SCAN+rVV10": [-17.6, -16.6, -15.9, -15.4], "rev-vdW-DF2": [-21.3, -19.6, -18.4, -17.6], "optB88-vdW": [-17.6, -16.6, -15.9, -15.4], "HSE06-D3(BJ)": [-14.3, -13.9, -13.7, -13.5], "ωB97M-V": [-18.4, -17.2, -16.5, -15.9], "spread": [7.0, 5.7, 4.7, 4.1]}}]}, "notes_on_the_results": {"doubts": ["Every OH bridges two Zr, whereas half of those on the like face of HfO₂ are terminal, so the two differ in their sites as well as their cation."]}, "run_times": ["placing of the adsorbate's starts, by geometry alone: 6 s on 4 vCPUs (AMD EPYC).", "relaxations with a learned potential, and not DFT, 2 runs (147 atoms): 1 to 52 s each on one shared H100.", "anneals by molecular dynamics, and relaxations with a learned potential, and not DFT, 4 runs (136 to 147 atoms): 51 to 74 s each on one shared H100.", "search for poses with the learned potential PET-MAD-S 1.6.0 and D3 (147 atoms): 2,304 s on 16 vCPUs (AMD EPYC).", "r²SCAN+rVV10 relaxation, with the learned potential PET-MAD choosing the steps, 17 runs (126 to 147 atoms): 57 to 186 s each on 16 vCPUs (AMD EPYC, Intel Xeon).", "r²SCAN+rVV10 single point, with a search for lower electronic states, 24 runs (126 to 147 atoms): 81 to 302 s each on 16 vCPUs (AMD EPYC, Intel Xeon).", "r²SCAN+rVV10 relaxation of a molecule in the DFT code, with the learned potential PET-MAD choosing the steps, 3 runs (11 to 21 atoms): 28 to 42 s each on 8 vCPUs (AMD EPYC).", "r²SCAN+rVV10 single point of a molecule in the DFT code, with a search for lower electronic states, 3 runs (11 to 21 atoms): 46 to 63 s each on 8 vCPUs (AMD EPYC).", "search for the step's paths with the learned potential PET-MAD and D3(BJ), 2 runs (147 atoms): 4,825 to 10,390 s each on 16 vCPUs (Intel Xeon).", "first guesses at the step's saddles with the learned potential PET-MAD and D3(BJ), 2 runs (147 atoms): 712 to 1,083 s each on 16 vCPUs (AMD EPYC).", "searches for saddles and their ends with a learned potential, and not DFT, 6 runs (147 atoms): 40 to 570 s each on one shared H100.", "turning groups about their bonds, with no energies, 2 runs: 2 to 3 s each on 4 vCPUs (AMD EPYC, Intel Xeon).", "checks of the proposed structures with the learned potential PET-MAD and D3(BJ), 2 runs (147 atoms): 604 to 768 s each on 8 vCPUs (AMD EPYC).", "r²SCAN+rVV10 search for saddles and their ends in the DFT code, with the learned potential PET-MAD choosing the steps, 3 runs (147 atoms): 1,128 to 11,975 s each on 16 vCPUs (AMD EPYC).", "rev-vdW-DF2 single point, with a search for lower electronic states, 6 runs (126 to 147 atoms): 44 to 90 s each on 16 vCPUs (AMD EPYC, Intel Xeon).", "optB88-vdW single point, with a search for lower electronic states, 6 runs (126 to 147 atoms): 58 to 72 s each on 16 vCPUs (AMD EPYC).", "HSE06-D3(BJ) single point, with a search for lower electronic states, 4 runs (126 to 147 atoms): 18 to 31 s each on one H200.", "ωB97M-V single point, with a search for lower electronic states, 4 runs (126 to 147 atoms): 42 to 56 s each on one H200.", "rev-vdW-DF2 single point of a molecule in the DFT code, with a search for lower electronic states, 3 runs (11 to 21 atoms): 19 to 31 s each on 8 vCPUs (AMD EPYC).", "optB88-vdW single point of a molecule in the DFT code, with a search for lower electronic states, 3 runs (11 to 21 atoms): 20 to 28 s each on 8 vCPUs (AMD EPYC).", "HSE06-D3(BJ) single point of a molecule in the DFT code, with a search for lower electronic states (21 atoms): 12 s on one H200.", "ωB97M-V single point of a molecule in the DFT code, with a search for lower electronic states (21 atoms): 16 s on one H200.", "rev-vdW-DF2 single points on 4 structures in the DFT code, with a search for lower electronic states, 3 runs (147 atoms): 183 to 312 s each on 16 vCPUs (AMD EPYC).", "optB88-vdW single points on 4 structures in the DFT code, with a search for lower electronic states, 3 runs (147 atoms): 253 to 300 s each on 16 vCPUs (AMD EPYC).", "HSE06-D3(BJ) single points on 4 structures in the DFT code, with a search for lower electronic states (147 atoms): 89 s on one H100.", "ωB97M-V single points on 4 structures in the DFT code, with a search for lower electronic states, 3 runs (147 atoms): 233 to 254 s each on one H200.", "HSE06-D3(BJ) single point of a molecule in the DFT code, with a search for lower electronic states, 2 runs (11 atoms): 31 to 34 s each on 8 vCPUs (AMD EPYC).", "ωB97M-V single point of a molecule in the DFT code, with a search for lower electronic states, 2 runs (11 atoms): 80 to 83 s each on 8 vCPUs (AMD EPYC).", "HSE06-D3(BJ) single points on 4 structures in the DFT code, with a search for lower electronic states, 2 runs (147 atoms): 74 to 88 s each on one H200.", "r²SCAN+rVV10 search for saddles and their ends in the DFT code, with the learned potential PET-MAD choosing the steps, 2 runs (147 atoms): 378 to 488 s each on one H200.", "r²SCAN+rVV10 force constants by finite differences in the DFT code, 18 runs (126 to 147 atoms): 144 to 1,775 s each on 16 vCPUs (AMD EPYC, Intel Xeon).", "r²SCAN+rVV10 force constants by finite differences in the DFT code, 2 runs (11 to 21 atoms): 411 to 819 s each on 8 vCPUs (AMD EPYC).", "HSE06-D3(BJ) single point, with a search for lower electronic states, 2 runs (147 atoms): 394 to 801 s each on 16 vCPUs (AMD EPYC, Intel Xeon).", "ωB97M-V single point, with a search for lower electronic states, 2 runs (147 atoms): 1,773 to 2,468 s each on 16 vCPUs (AMD EPYC)."]}